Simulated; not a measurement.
{"formula": "Zn(BF4)2", "space_group": "C2/m", "property": "band gap", "method": {"name": "HSE06, without phonons or spin–orbit coupling, but for the values that name the coupling", "program": "dft"}, "caution": "The crystal's structure or ground state is in some doubt; see the notes after the results.", "structure": {"cell": {"a": 9.294, "b": 5.84, "c": 4.668, "beta": 101.31}, "sites": [["Zn", "2a", 0, 0, 0], ["B", "4i", 0.1982, 0, 0.6658], ["F", "4i", 0.1616, 0, 0.3547], ["F", "4i", 0.3445, 0, 0.7566], ["F", "8j", 0.127, 0.1904, 0.7709]], "relaxed_in": "r²SCAN+rVV10", "starting_structure": "a calculated one from the Alexandria database"}, "values": {"band_gap_eV": 9.02, "gap_type": "direct", "valence_top_at": "Γ", "conduction_bottom_at": "Γ", "least_direct_gap_eV": 9.02, "band_gap_with_spin_orbit_eV": 9.02}, "ground_state": {"method": "r²SCAN+rVV10", "program": "dft", "energy_above_hull_meV_per_atom": 42, "band_gap_eV": 7.23, "magnetic_order": "none"}, "notes_on_the_results": {"notes": ["Spin–orbit coupling doesn't change the gap in r²SCAN on this structure, and so is taken not to change HSE06's.", "The remaining notes are on the crystal's structure and ground state.", "The crystal lies 42 meV per atom above another structure of this formula, one from our own calculations in space group P-3."], "on_the_method": {"known_error": "In our tests on 19 halides to which it gave over 6 eV, HSE06 was 2 eV narrower than the measured gap on average."}}, "run_times": {"this_property": ["HSE06 single point with band energies (11 atoms, 48 k-points, bands at 3 k-points): 10 s on 16 vCPUs (AMD EPYC).", "r²SCAN single point, 2 runs (11 atoms): 6 s (72 k-points) and 14 s (324 k-points) on 4 vCPUs (AMD EPYC).", "r²SCAN single point with band energies, 2 runs (11 atoms, 72 k-points): 6 s (bands at 5 k-points) and 14 s (bands at 149 k-points) on 4 vCPUs (AMD EPYC).", "r²SCAN+SOC single point with band energies (11 atoms, 72 k-points, with a search for the band edges over many further k-points): 8 s on 16 vCPUs (AMD EPYC).", "Together these used 7.5 vCPU-minutes.", "Of these, the runs added for a study of the band edges with spin–orbit coupling (methods run: r²SCAN, r²SCAN+SOC) used 4.8 vCPU-minutes.", "A calculation may also rest on runs that weren't added for it."]}}